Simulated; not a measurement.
{"material": "amorphous Hf₃₃Al₂₉La₂₅Zr₁₃ oxide", "nominal_atomic_percent": {"Al": 10.62, "Hf": 12.09, "La": 9.16, "O": 63.37, "Zr": 4.76}, "how_its_cells_were_made": "The learned potential PET-MAD-S 1.6 cooled 6 melts of about 101 atoms (starting temperature 4300 to 4500 K) at 95 to 99 K/ps, with its pressure corrected to DFT's, to 45% of their starting temperature, and then to 300 K in a few ps. VASP, in r²SCAN+rVV10 without spin, then relaxed each glass's atoms and volume at 0 K. Springs kept the hot anions from pairing. So fast a quench leaves more disorder than a real glass has, and the composition may really crystallise or unmix.", "cell": "Number 4 of 6. One cell's values scatter about the glass's.", "atoms_in_the_cell": {"Al": 11, "Hf": 12, "La": 9, "O": 64, "Zr": 5}, "structure": {"method": "A learned potential's quench, last relaxed in r²SCAN+rVV10 by our DFT code.", "cubic_cell_side_angstrom": 11.067, "positions_angstrom": {"Al": [[5.14, 0.43, 5.54], [0.9, 1.83, 6.35], [8.42, 7.08, 3.05], [2.5, 10.26, 6.57], [7.2, 7.76, 0.14], [8.81, 1.93, 6.55], [2.08, 0.85, 8.97], [0.1, 2.3, 2.34], [8.89, 10.62, 8.28], [4.24, 7.86, 10.62], [4.33, 2.62, 3.32]], "Hf": [[8.23, 9.79, 4.97], [2.18, 10.91, 3.75], [10.19, 6.07, 0.4], [2.7, 0.81, 0.73], [7.2, 1.72, 3.66], [1.98, 4.53, 1.93], [2.01, 8.25, 1.83], [7.7, 3.1, 1.13], [3.41, 7.4, 8.0], [2.76, 4.65, 5.59], [8.32, 0.11, 0.01], [6.27, 6.4, 5.59]], "La": [[5.8, 9.85, 2.17], [7.4, 4.54, 9.36], [3.31, 4.14, 9.65], [5.18, 5.49, 2.11], [0.26, 9.14, 10.08], [10.68, 2.43, 10.2], [0.28, 7.55, 5.21], [9.66, 4.44, 4.65], [5.16, 11.0, 9.31]], "O": [[7.31, 5.68, 7.18], [7.63, 8.21, 6.19], [0.51, 1.02, 3.47], [7.94, 2.84, 7.79], [6.52, 4.53, 0.43], [3.76, 10.44, 5.3], [1.41, 2.47, 1.12], [9.62, 9.03, 8.19], [7.2, 0.95, 1.63], [5.38, 3.64, 8.51], [5.16, 2.0, 4.76], [7.52, 5.86, 4.03], [10.04, 6.55, 3.52], [6.43, 10.84, 4.53], [0.82, 5.13, 0.47], [3.35, 4.05, 3.59], [8.7, 0.16, 6.64], [7.16, 9.5, 0.32], [8.06, 2.13, 10.5], [7.45, 7.09, 9.62], [4.45, 10.99, 0.49], [5.9, 3.02, 2.57], [2.49, 6.5, 4.69], [4.75, 7.51, 6.43], [9.96, 6.4, 6.89], [3.4, 1.2, 2.78], [9.69, 9.93, 0.89], [8.34, 6.92, 1.26], [10.36, 2.46, 6.0], [10.09, 9.4, 4.35], [0.34, 3.86, 3.09], [2.8, 6.44, 2.04], [3.7, 9.27, 2.88], [5.51, 7.57, 0.75], [7.42, 10.74, 9.19], [8.57, 3.09, 2.96], [2.33, 2.77, 5.97], [0.24, 7.77, 0.98], [7.71, 8.67, 3.36], [3.62, 4.04, 0.92], [1.35, 0.14, 10.4], [4.57, 8.73, 9.12], [0.84, 4.11, 9.04], [1.61, 8.93, 3.9], [1.36, 0.18, 5.72], [9.85, 0.23, 9.59], [5.5, 1.06, 7.11], [0.76, 5.09, 5.97], [7.68, 2.65, 5.38], [2.77, 8.64, 0.09], [5.09, 4.68, 5.76], [3.25, 1.74, 9.94], [2.37, 8.55, 6.49], [2.82, 5.48, 7.51], [8.75, 0.38, 3.74], [9.25, 4.25, 0.3], [1.42, 7.47, 8.62], [10.0, 1.41, 1.34], [10.08, 6.43, 9.54], [0.81, 1.56, 8.09], [3.0, 10.77, 8.1], [5.22, 7.16, 3.91], [3.91, 6.37, 9.77], [1.48, 10.45, 1.83]], "Zr": [[6.02, 3.04, 6.75], [8.51, 7.34, 7.89], [10.26, 10.64, 2.63], [3.63, 8.09, 4.68], [0.57, 5.72, 8.0]]}}, "density": {"method": "The volume that VASP's r²SCAN+rVV10 gave after the learned potential's quench.", "known_error": "It was 4% from the measured density (root mean square) in 45 oxide glasses and dense films.", "g_per_cm3": 6.33}, "thermal_conductivity": {"method": "Calculated by the harmonic theory of Allen and Feldman, in r²SCAN+rVV10 without spin, by our plane-wave PAW DFT code. That relaxed the cell's atoms again at its volume, to 0.003 eV/Å, and found its force constants by perturbation theory, at 500 eV and Γ. They were interpolated to 4×4×4 wavevectors, with the long-ranged forces of the Born charges. A mode's diffusivity sums its couplings to the others by the heat flux, and we gave that sum's delta function a Gaussian's standard deviation of 1.1 meV, which is four spacings of the lower half of the modes. The modes have Bose–Einstein statistics, and the structure is frozen at every temperature. Anharmonicity, the long free paths of sound waves, any electrons' heat and a film's interfaces are left out.", "known_error": "It usually reads low, and it failed its check on films. For about 55 bulk oxide glasses at room temperature, it gave a median 0.8 of the measured value, and 0.65 to 1.1 for eight in ten. About a quarter of those were measured as diffusivities, which we multiplied by our own heat capacities. For 19 oxide and nitride films the median was 0.8 too, but that range was 0.5 to 1.6, and it predicted the changes between one laboratory's films no better than assuming none. In–Zn and In–Ga–Zn oxides read 0.45 to 0.75, and no oxide of Hf or Zr could be checked. Other temperatures are nearly unchecked, and the cold values can be much lower still, as Si₃N₄'s was at 100 K.", "at_300_k_w_per_m_k": 0.783, "along_x_y_and_z_at_300_k_w_per_m_k": [0.776, 0.749, 0.825], "by_temperature_w_per_m_k": {"100 K": 0.381, "150 K": 0.531, "200 K": 0.643, "250 K": 0.725, "300 K": 0.783, "400 K": 0.857, "500 K": 0.899, "600 K": 0.924}}, "dielectric_response": {"method": "Perturbation theory in r²SCAN+rVV10 by our DFT code, on a shifted 2×2×2 mesh, with the ions' part from the harmonic modes at Γ. One soft mode can dominate that part in a cell.", "known_error": "These weren't themselves checked against measurements. In 356 oxide cells both constants were a median 2% above those of a method in VASP, whose static constant erred by about 25% against measured oxides. That one was 1.6 to 1.8 times too high for five of nine films with much La or Zr, and only 0.4 to 0.6 of the four highest measured constants, those of Nb₂O₅, SrTa₂O₆, LaLuO₃ and a bismuth borate.", "electronic_dielectric_constant": 3.86, "static_dielectric_constant": 16.0, "mean_born_charges_e": {"Al": 2.78, "Hf": 4.73, "La": 4.22, "O": -2.32, "Zr": 4.66}}, "run_times": ["r²SCAN+rVV10 relaxation, perturbation theory with a field and Allen–Feldman sums in our DFT code (101 atoms): 752 s on 16 vCPUs (AMD EPYC)."]}